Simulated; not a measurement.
{"subject": "Diffusion of Hf along the Σ5 (310)[001] symmetric tilt boundary of Cu (fcc)", "series": ["Solutes and the host's own atoms diffusing along the Σ5 (310)[001] symmetric tilt boundary of Cu (fcc), in which the moving element changes", "Diffusion of Hf along grain boundaries of Cu (fcc), in which the boundary changes", "Diffusion of Hf along the Σ5 (310)[001] symmetric tilt boundary of metals, in which the host changes"], "method": "Plane-wave PAW r²SCAN, at a cutoff of 450 eV, with no spin–orbit coupling, zero-point energy, tunnelling or entropy. The periodic cell has 160 sites and one defect, 9.1 Å from its images. Its size is fixed, as are the atoms at its second boundary, 11.6 Å away. The perfect crystal's cell has 108 sites, and meshes that are about as dense. A learned potential proposed the defect's forms and the hops between them, some of several atoms at once, within about 4.5 Å of the boundary. An optimiser of ours then relaxed on r²SCAN's forces the forms that might be lowest, and the forms and saddles of the lowest routes, aiming at 0.03 eV/Å, on 4 k-points and with a Gaussian smearing of 0.25 eV. Those runs had no spin. It passed by those of the host's hops that the potential, corrected by the case's DFT results, put about 0.3 eV or more under their route's top. Hops in which atoms pass from site to site in a ring round the cell were left out. Each relaxed hop was traced from end to end, in steps that move no atom by more than about 1 Å, so a short one may have no points but its ends and its top. No frequencies were calculated. Each energy is a single point on 32 k-points, with a search for lower electronic states, extrapolated from a smearing of 0.15 eV. There the program solves a few k-points and interpolates to the rest, and the search's trials take a coarser mesh. The other methods are such single points on r²SCAN's deciding structures, on 32 k-points, scaled to their own volume of Cu: PBEsol (360 eV, lengths × 0.9964) and RPBE (360 eV, lengths × 1.0269). Lengths, charges and moments are r²SCAN's. A route is a chain of hops that carries Hf on without end, at least partly along the named direction, and its migration barrier is its highest point over that defect's lowest form. A guest and its vacancy or extra atom travel together, within about half the cell's width, so routes on which they part are left out. Each activation energy counts from the lowest state in its own cell, so where the boundary binds the mover it can have a higher one than the crystal and still carry more. An activation energy adds the cost of forming that defect from the lowest state of Hf in the same cell, with the host's atoms taken from or given to the perfect crystal.", "known_errors": "In random cases without a gap, a second search, twice as hard and on another potential, changed the easiest direction's value by 0.03 eV on average (2% of the mean value), and by over 0.1 eV in 4 of 32, and the other direction's by 0.02 eV on average (1% of the mean value), and by over 0.1 eV in 3 of 32. In tests, mostly of metals' grain boundaries, a new search in a cell of about twice the area changed the easiest direction's value by 0.15 eV on average (8% of the mean value), and by over 0.1 eV in 7 of 12, and the other direction's by 0.13 eV on average (6% of the mean value), and by over 0.1 eV in 3 of 11. One ordered boundary or interface at 0 K isn't a real one, which is more disordered and has many routes.", "lab_check": "This sort missed its lab check, of activation energies in metals. Differences between guests in one metal were off by 0.41 eV, or 148% of their measured size. Differences between metals' self-diffusion were off by 0.50 eV, or 54% of their measured size. Most guests' measurements are of the triple product, which includes segregation, and were compared with the route's top over the guest in the perfect crystal. The median of three of our higher-energy boundaries stood for a polycrystal. Each was taken in its easiest direction, though a real polycrystal needs the harder ones too.", "clean_boundary": {"method": "r²SCAN", "crystal": "fcc", "sigma": 5, "disorientation_deg": 36.87, "energy_J_m2": 0.972, "excess_volume_A": 0.33, "work_of_separation_J_m2": 2.82, "roomiest_hole_radius_A": 2.03, "roomiest_hole_radius_in_the_bulk_A": 1.79, "repeat_in_coincidence_cells": 1, "found_by": "A search of 1,189 trials on interatomic potentials, ranked by the learned PET-MAD, varied the grains' slide, the boundary's number of atoms and its repeat, at the crystal's composition. r²SCAN relaxed the lowest candidates, and this is the lowest of those that ended soundly, or the simplest that ties with it."}, "doubts": ["Some of these results are doubtful; see the notes after them."], "in_the_perfect_crystal": [{"defect": "Hf on a site", "searched": {"PET-MAD": {"starts": 5, "forms": 1}, "r²SCAN": {"forms": 1}}, "forms": [{"form": "A", "Hf": {"neighbours_A": {"Cu": [2.62, 2.62, 2.62, 2.62, 2.62, 2.62, 2.62, 2.62, 2.62, 2.62, 2.62, 2.62]}, "next_atom_beyond_those_A": 3.56, "Voronoi_volume_A3": 12.7, "from_the_nearest_Cu_site_A": 0.0, "Bader_charge_e": 1.55}, "over_the_lowest_form_eV": {"r²SCAN": 0.0}}], "lowest_form_over_the_lowest_state_of_Hf_here_eV": {"r²SCAN": 0.0, "PBEsol": 0.0, "RPBE": 0.0}}, {"defect": "Hf in place of Cu, with one Cu vacancy", "searched": {"PET-MAD": {"starts": 20, "forms": 6, "paths": 10}, "r²SCAN": {"forms": 2, "paths": 2, "further_tops_looked_at": 1}}, "forms": [{"form": "A", "Hf": {"neighbours_A": {"Cu": [2.57, 2.57, 2.57, 2.57, 2.62, 2.62, 2.71, 2.71, 2.71, 2.71, 2.78]}, "next_atom_beyond_those_A": 3.29, "Voronoi_volume_A3": 14.3, "from_the_nearest_Cu_site_A": 0.28, "Bader_charge_e": 1.59}, "emptiest_Cu_site_before_it_was_emptied": {"neighbours_A": {"Cu": [2.53, 2.53, 2.53, 2.53, 2.53, 2.53, 2.53, 2.53, 2.53, 2.53, 2.53, 2.53]}, "next_atom_beyond_those_A": 3.58, "Voronoi_volume_A3": 11.4}, "nearest_atom_to_that_site_now_A": 2.25, "Hf_to_that_A": 2.25, "over_the_lowest_form_eV": {"r²SCAN": 0.0}}, {"form": "B", "Hf": {"neighbours_A": {"Cu": [2.61, 2.62, 2.62, 2.62, 2.62, 2.62, 2.62, 2.63, 2.63, 2.63, 2.63, 2.63]}, "next_atom_beyond_those_A": 3.55, "Voronoi_volume_A3": 12.8, "from_the_nearest_Cu_site_A": 0.02, "Bader_charge_e": 1.55}, "emptiest_Cu_site_before_it_was_emptied": {"neighbours_A": {"Cu": [2.53, 2.53, 2.53, 2.53, 2.53, 2.53, 2.53, 2.53, 2.53, 2.53, 2.53, 2.53]}, "next_atom_beyond_those_A": 3.58, "Voronoi_volume_A3": 11.4}, "nearest_atom_to_that_site_now_A": 2.43, "Hf_to_that_A": 4.36, "over_the_lowest_form_eV": {"r²SCAN": 0.16}}], "lowest_form_over_the_lowest_state_of_Hf_here_eV": {"r²SCAN": 0.95, "PBEsol": 1.04, "RPBE": 0.87}, "main_hops": [{"hop": 1, "between_forms": ["A", "A"], "atoms_that_move_A": [["Hf", 1.96]], "Hf_at_the_top": {"neighbours_A": {"Cu": [2.48, 2.49, 2.49, 2.49, 2.79, 2.79, 2.79, 2.79]}, "next_atom_beyond_those_A": 3.27, "Voronoi_volume_A3": 15.6, "Bader_charge_e": 1.63}, "top_over_its_two_ends_eV": {"r²SCAN": [0.41, 0.41]}, "top_over_the_lowest_form_eV": {"r²SCAN": 0.41}}, {"hop": 2, "between_forms": ["A", "B"], "atoms_that_move_A": [["Cu", 2.41]], "Cu_at_the_top": {"neighbours_A": {"Cu": [2.33, 2.34, 2.34, 2.35]}, "next_atom_beyond_those_A": 2.68, "Voronoi_volume_A3": 14.4, "Bader_charge_e": 0.01}, "top_over_its_two_ends_eV": {"r²SCAN": [0.69, 0.53]}, "top_over_the_lowest_form_eV": {"r²SCAN": 0.69}}], "lowest_route_in_any_direction": {"hops_in_a_repeat": 7, "repeat_A": 2.53, "highest_hop": 2, "migration_barrier_eV": {"r²SCAN": 0.69, "PBEsol": 0.7, "RPBE": 0.58}}}, {"defect": "Hf as an interstitial, or on a site beside an interstitial Cu atom", "not_calculated": "The learned potential put this defect's forms, and any routes that it found, over 1 eV above another's."}], "at_the_boundary": [{"defect": "Hf on a site", "searched": {"PET-MAD": {"starts": 25, "forms": 8}, "r²SCAN": {"forms": 1}}, "forms": [{"form": "A", "Hf": {"height_A": 0.0, "neighbours_A": {"Cu": [2.71, 2.71, 2.73, 2.73, 2.73, 2.73, 2.85, 2.85, 2.85, 2.85, 2.88, 2.88, 2.88, 2.88]}, "next_atom_beyond_those_A": 3.5, "Voronoi_volume_A3": 15.1, "from_the_nearest_Cu_site_A": 0.05, "Bader_charge_e": 1.71}, "over_the_lowest_form_eV": {"r²SCAN": 0.0}}], "lowest_form_over_the_lowest_state_of_Hf_here_eV": {"r²SCAN": 0.0, "PBEsol": 0.0, "RPBE": 0.0}}, {"defect": "Hf in place of Cu, with one Cu vacancy", "searched": {"PET-MAD": {"starts": 202, "forms": 160, "paths": 415}, "r²SCAN": {"forms": 32, "paths": 27, "further_tops_looked_at": 21}}, "forms": [{"form": "A", "Hf": {"height_A": 0.0, "neighbours_A": {"Cu": [2.66, 2.67, 2.69, 2.85, 2.86, 2.86, 2.86, 2.98, 2.98, 3.1, 3.11, 3.11, 3.12]}, "next_atom_beyond_those_A": 3.41, "Voronoi_volume_A3": 16.8, "from_the_nearest_Cu_site_A": 1.15, "Bader_charge_e": 1.67}, "emptiest_Cu_site_before_it_was_emptied": {"height_A": 1.15, "neighbours_A": {"Cu": [2.29, 2.42, 2.44, 2.44, 2.44, 2.51, 2.52, 2.52, 2.65, 2.65]}, "next_atom_beyond_those_A": 3.43, "Voronoi_volume_A3": 11.9}, "nearest_atom_to_that_site_now_A": 1.15, "Hf_to_that_A": 1.15, "over_the_lowest_form_eV": {"r²SCAN": 0.0}}, {"form": "B", "Hf": {"height_A": 0.01, "neighbours_A": {"Cu": [2.7, 2.7, 2.7, 2.71, 2.72, 2.73, 2.83, 2.84, 2.84, 2.84, 2.86, 2.86, 2.88]}, "next_atom_beyond_those_A": 3.5, "Voronoi_volume_A3": 15.4, "from_the_nearest_Cu_site_A": 0.03, "Bader_charge_e": 1.69}, "emptiest_Cu_site_before_it_was_emptied": {"height_A": 2.71, "neighbours_A": {"Cu": [2.44, 2.44, 2.5, 2.51, 2.51, 2.52, 2.52, 2.54, 2.56, 2.56, 2.56, 2.89]}, "next_atom_beyond_those_A": 3.55, "Voronoi_volume_A3": 11.6}, "nearest_atom_to_that_site_now_A": 2.43, "Hf_to_that_A": 2.87, "over_the_lowest_form_eV": {"r²SCAN": 0.59}}, {"form": "C", "Hf": {"height_A": 1.56, "neighbours_A": {"Cu": [2.59, 2.59, 2.61, 2.74, 2.74, 2.75, 2.78, 2.79, 2.84, 2.85, 3.08]}, "next_atom_beyond_those_A": 3.3, "Voronoi_volume_A3": 15.7, "from_the_nearest_Cu_site_A": 0.57, "Bader_charge_e": 1.62}, "emptiest_Cu_site_before_it_was_emptied": {"height_A": 0.0, "neighbours_A": {"Cu": [2.41, 2.41, 2.43, 2.43, 2.43, 2.43, 2.51, 2.51, 2.56, 2.56]}, "next_atom_beyond_those_A": 3.46, "Voronoi_volume_A3": 11.4}, "nearest_atom_to_that_site_now_A": 1.86, "Hf_to_that_A": 1.86, "over_the_lowest_form_eV": {"r²SCAN": 0.96}}, {"form": "D", "Hf": {"height_A": 1.08, "neighbours_A": {"Cu": [2.67, 2.69, 2.73, 2.76, 2.77, 2.77, 2.86, 2.87, 2.9, 2.93, 3.0, 3.09, 3.27, 3.34]}, "next_atom_beyond_those_A": 3.48, "Voronoi_volume_A3": 16.5, "from_the_nearest_Cu_site_A": 0.8, "Bader_charge_e": 1.68}, "emptiest_Cu_site_before_it_was_emptied": {"height_A": 0.0, "neighbours_A": {"Cu": [2.41, 2.41, 2.43, 2.43, 2.43, 2.43, 2.51, 2.51, 2.56, 2.56]}, "next_atom_beyond_those_A": 3.46, "Voronoi_volume_A3": 11.4}, "nearest_atom_to_that_site_now_A": 1.63, "Hf_to_that_A": 1.63, "host_atoms_well_off_their_sites": 2, "over_the_lowest_form_eV": {"r²SCAN": 1.08}}, {"form": "E", "Hf": {"height_A": 2.55, "neighbours_A": {"Cu": [2.55, 2.56, 2.59, 2.61, 2.61, 2.64, 2.65, 2.66, 2.68, 2.69, 2.72, 2.85]}, "next_atom_beyond_those_A": 3.4, "Voronoi_volume_A3": 13.1, "from_the_nearest_Cu_site_A": 0.16, "Bader_charge_e": 1.55}, "emptiest_Cu_site_before_it_was_emptied": {"height_A": 0.0, "neighbours_A": {"Cu": [2.41, 2.41, 2.43, 2.43, 2.43, 2.43, 2.51, 2.51, 2.56, 2.56]}, "next_atom_beyond_those_A": 3.46, "Voronoi_volume_A3": 11.4}, "nearest_atom_to_that_site_now_A": 2.21, "Hf_to_that_A": 4.2, "over_the_lowest_form_eV": {"r²SCAN": 1.44}}, {"form": "F", "Hf": {"height_A": 0.85, "neighbours_A": {"Cu": [2.42, 2.6, 2.64, 2.65, 2.67, 2.69, 2.7, 2.76, 2.77, 2.86, 2.93, 3.09]}, "next_atom_beyond_those_A": 3.24, "Voronoi_volume_A3": 14.3, "from_the_nearest_Cu_site_A": 0.46, "Bader_charge_e": 1.58}, "emptiest_Cu_site_before_it_was_emptied": {"height_A": 2.1, "neighbours_A": {"Cu": [2.41, 2.42, 2.51, 2.51, 2.53, 2.53, 2.55, 2.55, 2.55, 2.55, 2.83, 2.83]}, "next_atom_beyond_those_A": 3.56, "Voronoi_volume_A3": 11.8}, "nearest_atom_to_that_site_now_A": 2.01, "Hf_to_that_A": 5.35, "over_the_lowest_form_eV": {"r²SCAN": 1.78}}], "main_hops": [{"hop": 1, "between_forms": ["one that isn't listed", "one that isn't listed"], "atoms_that_move_A": [["Cu", 2.43], ["Cu", 2.43]], "Cu_at_the_top": {"height_A": 1.23, "neighbours_A": {"Cu": [2.37, 2.37, 2.42, 2.44, 2.48, 2.54, 2.55, 2.56, 2.59, 2.83]}, "next_atom_beyond_those_A": 3.32, "Voronoi_volume_A3": 12.1, "Bader_charge_e": -0.07}, "top_over_the_lowest_form_eV": {"r²SCAN": 1.43}}, {"hop": 2, "between_forms": ["D", "C"], "atoms_that_move_A": [["Cu", 2.74], ["Cu", 1.85], ["Hf", 1.83], ["Cu", 1.62], ["Cu", 0.83]], "Hf_at_the_top": {"height_A": 1.23, "neighbours_A": {"Cu": [2.57, 2.57, 2.6, 2.69, 2.72, 2.72, 2.79, 2.8, 2.86, 2.91, 3.1]}, "next_atom_beyond_those_A": 3.49, "Voronoi_volume_A3": 15.7, "Bader_charge_e": 1.62}, "top_over_its_two_ends_eV": {"r²SCAN": [0.4, 0.51]}, "top_over_the_lowest_form_eV": {"r²SCAN": 1.47}}, {"hop": 3, "between_forms": ["B", "E"], "atoms_that_move_A": [["Hf", 2.72], ["Cu", 2.63]], "Hf_at_the_top": {"height_A": 1.63, "neighbours_A": {"Cu": [2.56, 2.64, 2.66, 2.71, 2.74, 2.82, 2.88, 3.01, 3.07, 3.1, 3.11, 3.11, 3.18]}, "next_atom_beyond_those_A": 3.36, "Voronoi_volume_A3": 16.4, "Bader_charge_e": 1.68}, "top_over_its_two_ends_eV": {"r²SCAN": [1.31, 0.46]}, "top_over_the_lowest_form_eV": {"r²SCAN": 1.9}}, {"hop": 4, "between_forms": ["F", "A"], "atoms_that_move_A": [["Cu", 2.37], ["Cu", 1.97], ["Hf", 0.91]], "Hf_at_the_top": {"height_A": 0.79, "neighbours_A": {"Cu": [2.46, 2.63, 2.65, 2.68, 2.7, 2.72, 2.72, 2.76, 2.77, 2.82, 2.86, 3.12]}, "next_atom_beyond_those_A": 3.27, "Voronoi_volume_A3": 14.5, "Bader_charge_e": 1.59}, "top_over_its_two_ends_eV": {"r²SCAN": [0.13, 1.91]}, "top_over_the_lowest_form_eV": {"r²SCAN": 1.91}}, {"hop": 5, "between_forms": ["F", "one that isn't listed"], "atoms_that_move_A": [["Cu", 1.81]], "Cu_at_the_top": {"height_A": 0.96, "neighbours_A": {"Cu": [2.42, 2.44, 2.48, 2.53, 2.57, 2.77, 2.92, 2.94, 2.98]}, "next_atom_beyond_those_A": 3.07, "Voronoi_volume_A3": 14.9, "Bader_charge_e": 0.07}, "top_over_the_lowest_form_eV": {"r²SCAN": 1.91}}], "lowest_route_along_[001]": {"hops_in_a_repeat": 11, "repeat_A": {"[001]": 3.58, "[1-30]": 0.0}, "highest_hop": 2, "migration_barrier_eV": {"r²SCAN": 1.47, "PBEsol": 1.5, "RPBE": 1.2}}, "lowest_route_along_[1-30]": {"hops_in_a_repeat": 17, "repeat_A": {"[001]": 0.0, "[1-30]": 5.65}, "highest_hop": 5, "migration_barrier_eV": {"r²SCAN": 1.91, "PBEsol": 1.98, "RPBE": 1.56}}}, {"defect": "Hf as an interstitial, or on a site beside an interstitial Cu atom", "searched": {"PET-MAD": {"starts": 132, "forms": 57, "paths": 795}, "r²SCAN": {"forms": 18, "paths": 19, "further_tops_looked_at": 34}}, "forms": [{"form": "A", "Hf": {"height_A": 0.0, "neighbours_A": {"Cu": [2.72, 2.72, 2.73, 2.73, 2.74, 2.74, 2.87, 2.87, 2.88, 2.89, 2.9, 2.9, 2.9, 2.9]}, "next_atom_beyond_those_A": 3.45, "Voronoi_volume_A3": 15.3, "from_the_nearest_Cu_site_A": 0.07, "Bader_charge_e": 1.73}, "Cu_atom_farthest_off_a_site": {"height_A": 0.02, "neighbours_A": {"Cu": [2.3, 2.31, 2.31, 2.36, 2.37, 2.37, 2.37, 2.52, 2.52, 2.75, 2.8]}, "next_atom_beyond_those_A": 3.8, "Voronoi_volume_A3": 10.4, "from_the_nearest_Cu_site_A": 1.92}, "Hf_to_that_A": 3.81, "host_atoms_well_off_their_sites": 1, "over_the_lowest_form_eV": {"r²SCAN": 0.0}}, {"form": "B", "Hf": {"height_A": 0.96, "neighbours_A": {"Cu": [2.42, 2.6, 2.62, 2.63, 2.64, 2.66, 2.69, 2.7, 2.78, 2.83, 3.06]}, "next_atom_beyond_those_A": 3.45, "Voronoi_volume_A3": 14.4, "from_the_nearest_Cu_site_A": 0.2, "Bader_charge_e": 1.56}, "Cu_atom_farthest_off_a_site": {"height_A": 0.15, "neighbours_A": {"Cu": [2.28, 2.3, 2.33, 2.34, 2.36, 2.39, 2.4, 2.5, 2.59, 2.6]}, "next_atom_beyond_those_A": 3.03, "Voronoi_volume_A3": 10.4, "from_the_nearest_Cu_site_A": 1.94}, "Hf_to_that_A": 5.29, "host_atoms_well_off_their_sites": 1, "over_the_lowest_form_eV": {"r²SCAN": 1.48}}, {"form": "C", "Hf": {"height_A": 0.41, "neighbours_A": {"Cu": [2.5, 2.5, 2.62, 2.63, 2.74, 2.81, 2.92, 2.95, 2.97, 3.03, 3.1]}, "next_atom_beyond_those_A": 3.14, "Voronoi_volume_A3": 15.4, "from_the_nearest_Cu_site_A": 0.93, "Bader_charge_e": 1.64}, "Cu_atom_farthest_off_a_site": {"height_A": 0.17, "neighbours_A": {"Cu": [2.28, 2.3, 2.34, 2.36, 2.36, 2.38, 2.44, 2.53, 2.56, 2.56]}, "next_atom_beyond_those_A": 3.07, "Voronoi_volume_A3": 10.5, "from_the_nearest_Cu_site_A": 1.95}, "Hf_to_that_A": 4.93, "host_atoms_well_off_their_sites": 2, "over_the_lowest_form_eV": {"r²SCAN": 1.54}}, {"form": "D", "Hf": {"height_A": 1.02, "neighbours_A": {"Cu": [2.5, 2.5, 2.56, 2.56, 2.6, 2.61, 2.74, 2.74, 2.76, 2.94, 2.96, 3.11]}, "next_atom_beyond_those_A": 3.29, "Voronoi_volume_A3": 14.0, "from_the_nearest_Cu_site_A": 0.51, "Bader_charge_e": 1.58}, "Cu_atom_farthest_off_a_site": {"height_A": 0.08, "neighbours_A": {"Cu": [2.29, 2.32, 2.33, 2.34, 2.35, 2.35, 2.49, 2.55, 2.78, 2.89], "Hf": [2.56]}, "next_atom_beyond_those_A": 3.76, "Voronoi_volume_A3": 10.6, "from_the_nearest_Cu_site_A": 1.96}, "Hf_to_that_A": 2.56, "host_atoms_well_off_their_sites": 1, "over_the_lowest_form_eV": {"r²SCAN": 1.57}}, {"form": "E", "Hf": {"height_A": 0.77, "neighbours_A": {"Cu": [2.47, 2.53, 2.58, 2.68, 2.69, 2.74, 2.74, 2.76, 2.76, 2.81, 2.96, 2.97, 3.02, 3.02]}, "next_atom_beyond_those_A": 3.77, "Voronoi_volume_A3": 13.9, "from_the_nearest_Cu_site_A": 1.68, "Bader_charge_e": 1.6}, "host_atoms_well_off_their_sites": 3, "over_the_lowest_form_eV": {"r²SCAN": 1.77}}], "main_hops": [{"hop": 1, "between_forms": ["D", "E"], "atoms_that_move_A": [["Hf", 1.48], ["Cu", 1.26], ["Cu", 1.23]], "Hf_at_the_top": {"height_A": 0.79, "neighbours_A": {"Cu": [2.47, 2.54, 2.56, 2.62, 2.66, 2.67, 2.81, 2.84, 2.86, 2.86, 2.88, 2.92]}, "next_atom_beyond_those_A": 3.27, "Voronoi_volume_A3": 14.2, "Bader_charge_e": 1.59}, "top_over_its_two_ends_eV": {"r²SCAN": [0.24, 0.04]}, "top_over_the_lowest_form_eV": {"r²SCAN": 1.81}}, {"hop": 2, "between_forms": ["B", "C"], "atoms_that_move_A": [["Cu", 2.1]], "Cu_at_the_top": {"height_A": 1.21, "neighbours_A": {"Cu": [2.27, 2.29, 2.43, 2.56, 2.58, 2.59, 2.6], "Hf": [2.43]}, "next_atom_beyond_those_A": 2.9, "Voronoi_volume_A3": 12.6, "Bader_charge_e": -0.22}, "top_over_its_two_ends_eV": {"r²SCAN": [0.35, 0.29]}, "top_over_the_lowest_form_eV": {"r²SCAN": 1.83}}, {"hop": 3, "between_forms": ["E", "one that isn't listed"], "atoms_that_move_A": [["Cu", 2.16], ["Cu", 2.05], ["Hf", 1.24], ["Cu", 0.82]], "Hf_at_the_top": {"height_A": 0.87, "neighbours_A": {"Cu": [2.48, 2.59, 2.66, 2.68, 2.69, 2.72, 2.73, 2.73, 2.73, 2.78, 2.97, 2.97, 3.07, 3.07]}, "next_atom_beyond_those_A": 3.73, "Voronoi_volume_A3": 14.1, "Bader_charge_e": 1.62}, "top_over_the_lowest_form_eV": {"r²SCAN": 2.06}}, {"hop": 4, "between_forms": ["one that isn't listed", "one that isn't listed"], "atoms_that_move_A": [["Cu", 2.52], ["Hf", 1.84], ["Cu", 1.54], ["Cu", 1.45], ["Cu", 1.32], ["Cu", 1.28], ["Cu", 1.11], ["Cu", 1.08], ["Cu", 0.97]], "Hf_at_the_top": {"height_A": 1.01, "neighbours_A": {"Cu": [2.62, 2.63, 2.68, 2.72, 2.74, 2.75, 2.76, 2.76, 2.78, 2.94, 2.98, 3.04, 3.21, 3.21]}, "next_atom_beyond_those_A": 3.4, "Voronoi_volume_A3": 15.4, "Bader_charge_e": 1.67}, "top_over_the_lowest_form_eV": {"r²SCAN": 2.07}}, {"hop": 5, "between_forms": ["one that isn't listed", "one that isn't listed"], "atoms_that_move_A": [["Cu", 2.13], ["Cu", 2.0], ["Hf", 1.58], ["Cu", 1.27]], "Hf_at_the_top": {"height_A": 0.15, "neighbours_A": {"Cu": [2.55, 2.62, 2.68, 2.7, 2.72, 2.76, 2.78, 2.83, 2.84, 2.91, 2.95, 3.08, 3.14]}, "next_atom_beyond_those_A": 3.28, "Voronoi_volume_A3": 15.4, "Bader_charge_e": 1.68}, "top_over_the_lowest_form_eV": {"r²SCAN": 2.08}}, {"hop": 6, "between_forms": ["A", "E"], "atoms_that_move_A": [["Cu", 2.2], ["Cu", 2.0], ["Hf", 1.92], ["Cu", 1.04], ["Cu", 0.93], ["Cu", 0.92]], "Hf_at_the_top": {"height_A": 0.59, "neighbours_A": {"Cu": [2.47, 2.55, 2.59, 2.63, 2.63, 2.75, 2.77, 2.85, 2.85, 2.89, 2.91, 2.91]}, "next_atom_beyond_those_A": 3.48, "Voronoi_volume_A3": 14.6, "Bader_charge_e": 1.62}, "top_over_its_two_ends_eV": {"r²SCAN": [2.11, 0.34]}, "top_over_the_lowest_form_eV": {"r²SCAN": 2.11}}], "lowest_route_along_[001]": {"hops_in_a_repeat": 8, "repeat_A": {"[001]": 3.58, "[1-30]": 0.0}, "highest_hop": 2, "migration_barrier_eV": {"r²SCAN": 1.83, "PBEsol": 1.84, "RPBE": 1.6}}, "lowest_route_along_[1-30]": {"hops_in_a_repeat": 9, "repeat_A": {"[001]": 3.57, "[1-30]": 5.66}, "highest_hop": 6, "migration_barrier_eV": {"r²SCAN": 2.11, "PBEsol": 2.17, "RPBE": 1.82}}}], "result": {"in the perfect crystal": {"carried_in_r²SCAN_by": "Hf in place of Cu, with one Cu vacancy", "activation_energy_eV": {"r²SCAN": 1.65, "PBEsol": 1.75, "RPBE": 1.45}}, "along [001]": {"carried_in_r²SCAN_by": "Hf as an interstitial, or on a site beside an interstitial Cu atom", "activation_energy_eV": {"r²SCAN": 2.1, "PBEsol": 2.1, "RPBE": 1.84}}, "along [1-30]": {"carried_in_r²SCAN_by": "Hf as an interstitial, or on a site beside an interstitial Cu atom", "activation_energy_eV": {"r²SCAN": 2.37, "PBEsol": 2.43, "RPBE": 2.07}}, "segregation_energy_eV_negative_if_bound": {"r²SCAN": -1.52, "PBEsol": -1.52, "RPBE": -1.25}, "easiest_top_over_the_lowest_state_in_the_perfect_crystal_eV": {"r²SCAN": 0.58, "PBEsol": 0.58, "RPBE": 0.59}, "easiest_direction_less_the_perfect_crystal_eV": {"r²SCAN": 0.45, "PBEsol": 0.36, "RPBE": 0.39}, "agreement": "The methods agree on the sign. In r²SCAN, PBEsol and RPBE the activation energy is higher along the boundary. They span 0.09 eV, or 20% of the largest.", "with_the_segregation_energy_counted": {"about": "That difference plus the segregation energy is the change in the activation energy of the flux of Hf, while it's dilute and in equilibrium with the perfect crystal. A strongly bound one soon fills its sites, and then gains less.", "easiest_direction_less_the_perfect_crystal_eV": {"r²SCAN": -1.07, "PBEsol": -1.17, "RPBE": -0.86}, "agreement": "The methods agree on the sign. In r²SCAN, PBEsol and RPBE that flux has a lower activation energy along the boundary. They span 0.31 eV, or 26% of the largest."}, "log10_rates": {"about": "The common logarithm of (kT/h) exp(−E/kT), per second, with that activation energy as E. The prefactor is assumed, and entropies and correlation are left out, so it may be off by a few powers of ten.", "at_100_C": {"easiest direction": {"r²SCAN": -15.5, "PBEsol": -15.5, "RPBE": -12.0, "spread": 3.5}, "perfect crystal": {"r²SCAN": -9.4, "PBEsol": -10.7, "RPBE": -6.7, "spread": 4.0}}, "at_400_C": {"easiest direction": {"r²SCAN": -2.6, "PBEsol": -2.6, "RPBE": -0.6, "spread": 2.0}, "perfect crystal": {"r²SCAN": 0.8, "PBEsol": 0.0, "RPBE": 2.3, "spread": 2.3}}}}, "structures": {"of": "Hf as an interstitial, or on a site beside an interstitial Cu atom, at the boundary, relaxed in r²SCAN", "cell_A": [[7.1513, 5.6536, 0.0], [-7.1513, 5.6536, 0.0], [0.0, 0.0, 23.2678]], "boundary_at_z_A": 11.63, "symbols": "Cu Cu Cu Cu Cu Cu Cu Cu Cu Cu Cu Cu Cu Cu Cu Cu Cu Cu Cu Cu Cu Cu Cu Cu Cu Cu Cu Cu Cu Cu Cu Cu Cu Cu Cu Cu Cu Cu Cu Cu Cu Cu Cu Cu Cu Cu Cu Cu Cu Cu Cu Cu Cu Cu Cu Cu Cu Cu Cu Cu Cu Cu Cu Cu Cu Cu Cu Cu Cu Cu Cu Cu Cu Cu Cu Cu Cu Cu Cu Cu Cu Cu Cu Cu Cu Cu Cu Cu Cu Cu Cu Cu Cu Cu Cu Cu Cu Cu Cu Cu Cu Cu Cu Cu Cu Cu Cu Cu Cu Cu Cu Cu Cu Cu Cu Cu Cu Cu Cu Cu Cu Cu Cu Cu Cu Cu Cu Cu Cu Cu Cu Cu Cu Cu Cu Cu Cu Cu Cu Cu Cu Cu Cu Cu Cu Cu Cu Cu Cu Cu Cu Cu Cu Cu Cu Cu Cu Cu Cu Cu Hf", "lowest_form_A": [[-0.89, 10.37, 0.0], [-2.68, 6.55, 0.0], [-2.68, 8.78, 1.15], [-0.89, 7.06, 1.56], [-0.89, 7.06, 21.7], [-2.68, 8.78, 22.12], [2.68, 4.71, 0.0], [0.89, 0.9, 0.0], [0.89, 3.13, 1.15], [2.68, 1.4, 1.56], [2.68, 1.4, 21.7], [0.89, 3.13, 22.12], [2.68, 10.37, 0.0], [0.89, 6.55, 0.0], [0.89, 8.78, 1.15], [2.68, 7.06, 1.56], [2.68, 7.06, 21.7], [0.89, 8.78, 22.12], [6.26, 10.37, 0.0], [4.47, 6.55, 0.0], [4.47, 8.78, 1.15], [6.26, 7.06, 1.56], [6.26, 7.06, 21.7], [4.47, 8.78, 22.12], [-2.68, 11.01, 2.08], [-0.89, 9.35, 2.69], [-2.68, 7.6, 3.28], [-0.89, 5.92, 3.81], [-2.68, 9.89, 4.36], [-0.88, 8.18, 4.95], [-2.67, 6.48, 5.51], [-0.89, 10.44, 6.06], [-2.68, 8.75, 6.6], [-0.85, 7.04, 7.22], [-2.69, 10.99, 7.73], [-0.9, 9.32, 8.3], [-2.69, 7.57, 8.78], [-0.88, 5.88, 9.49], [-2.65, 9.93, 9.97], [-1.09, 8.07, 10.45], [-2.8, 6.49, 11.63], [-0.9, 10.27, 11.63], [-1.11, 8.08, 12.82], [-2.65, 9.94, 13.3], [-0.87, 5.89, 13.76], [-2.69, 7.58, 14.49], [-0.9, 9.33, 14.96], [-2.69, 11.0, 15.53], [-0.85, 7.05, 16.04], [-2.68, 8.76, 16.66], [-0.89, 10.45, 17.21], [-2.67, 6.49, 17.75], [-0.88, 8.19, 18.31], [-2.68, 9.89, 18.9], [-0.89, 5.93, 19.46], [-2.68, 7.61, 19.99], [-0.89, 9.35, 20.57], [-2.68, 11.01, 21.18], [0.89, 5.36, 2.08], [2.68, 3.7, 2.69], [0.89, 1.95, 3.27], [2.69, 0.27, 3.81], [0.89, 4.23, 4.35], [2.68, 2.53, 4.93], [0.9, 0.83, 5.48], [2.67, 4.79, 6.06], [0.9, 3.09, 6.62], [2.67, 1.39, 7.18], [0.9, 5.34, 7.8], [2.68, 3.66, 8.3], [0.9, 1.94, 8.92], [2.71, 0.3, 9.49], [0.9, 4.13, 10.12], [2.83, 2.54, 10.45], [0.9, -1.28, 13.39], [2.8, 4.7, 11.63], [2.83, 2.55, 12.81], [0.9, 4.15, 13.13], [2.71, 0.31, 13.77], [0.9, 1.96, 14.35], [2.67, 3.68, 14.97], [0.9, 5.35, 15.46], [2.67, 1.4, 16.09], [0.9, 3.1, 16.65], [2.66, 4.8, 17.21], [0.9, 0.84, 17.79], [2.68, 2.54, 18.33], [0.9, 4.24, 18.91], [2.69, 0.28, 19.46], [0.9, 1.96, 20.0], [2.68, 3.7, 20.58], [0.9, 5.36, 21.18], [0.89, 11.01, 2.09], [2.68, 9.35, 2.69], [0.89, 7.6, 3.28], [2.68, 5.92, 3.81], [0.89, 9.88, 4.37], [2.67, 8.18, 4.95], [0.9, 6.48, 5.51], [2.68, 10.44, 6.06], [0.9, 8.74, 6.66], [2.65, 7.04, 7.22], [0.9, 11.03, 7.72], [2.69, 9.32, 8.3], [0.9, 7.59, 9.01], [2.67, 5.88, 9.5], [0.9, 10.0, 9.89], [2.89, 8.07, 10.45], [0.9, 6.21, 11.56], [2.7, 10.27, 11.63], [2.91, 8.08, 12.82], [0.9, 8.51, 11.65], [2.67, 5.89, 13.76], [0.9, 7.61, 14.25], [2.69, 9.33, 14.96], [0.9, 11.05, 15.55], [2.65, 7.05, 16.04], [0.9, 8.75, 16.61], [2.68, 10.45, 17.21], [0.9, 6.48, 17.75], [2.67, 8.19, 18.31], [0.9, 9.89, 18.89], [2.68, 5.93, 19.46], [0.9, 7.6, 19.99], [2.68, 9.35, 20.57], [0.9, 11.01, 21.17], [4.47, 11.01, 2.09], [6.26, 9.35, 2.69], [4.46, 7.6, 3.28], [6.25, 5.92, 3.81], [4.47, 9.89, 4.36], [6.26, 8.19, 4.94], [4.46, 6.48, 5.51], [6.28, 10.44, 6.06], [4.47, 8.75, 6.6], [6.28, 7.04, 7.18], [4.49, 10.99, 7.73], [6.27, 9.32, 8.3], [4.49, 7.57, 8.78], [6.24, 5.95, 9.49], [4.45, 9.93, 9.97], [6.12, 8.19, 10.45], [4.6, 6.49, 11.63], [6.14, 10.35, 11.63], [6.12, 8.2, 12.81], [4.45, 9.94, 13.3], [6.23, 5.97, 13.78], [4.49, 7.58, 14.49], [6.28, 9.33, 14.97], [4.49, 11.0, 15.53], [6.28, 7.05, 16.09], [4.47, 8.76, 16.66], [6.28, 10.45, 17.21], [4.46, 6.49, 17.75], [6.26, 8.19, 18.33], [4.47, 9.89, 18.9], [6.25, 5.93, 19.46], [4.47, 7.61, 19.99], [6.26, 9.35, 20.58], [4.47, 11.01, 21.18], [0.9, 1.01, 11.63]], "top_of_the_easiest_route_A": [[-0.89, 10.37, 0.0], [-2.68, 6.55, 0.0], [-2.68, 8.78, 1.15], [-0.89, 7.06, 1.56], [-0.89, 7.06, 21.7], [-2.68, 8.78, 22.12], [2.68, 4.71, 0.0], [0.89, 0.9, 0.0], [0.89, 3.13, 1.15], [2.68, 1.4, 1.56], [2.68, 1.4, 21.7], [0.89, 3.13, 22.12], [2.68, 10.37, 0.0], [0.89, 6.55, 0.0], [0.89, 8.78, 1.15], [2.68, 7.06, 1.56], [2.68, 7.06, 21.7], [0.89, 8.78, 22.12], [6.26, 10.37, 0.0], [4.47, 6.55, 0.0], [4.47, 8.78, 1.15], [6.26, 7.06, 1.56], [6.26, 7.06, 21.7], [4.47, 8.78, 22.12], [-2.67, 11.01, 2.08], [-0.88, 9.36, 2.69], [-2.67, 7.62, 3.27], [-0.88, 5.94, 3.8], [-2.66, 9.91, 4.36], [-0.88, 8.21, 4.95], [-2.65, 6.51, 5.49], [-0.87, 10.46, 6.05], [-2.68, 8.82, 6.62], [-0.9, 7.12, 7.21], [-2.6, 11.07, 7.78], [-0.89, 9.39, 8.34], [-2.77, 7.69, 8.82], [-1.04, 6.04, 9.42], [-2.71, 9.91, 10.05], [-1.11, 8.16, 10.47], [-2.81, 6.58, 11.61], [-0.89, 10.38, 11.68], [-1.0, 8.06, 12.82], [-2.73, 9.77, 13.22], [-0.87, 5.89, 13.87], [-2.73, 7.52, 14.4], [-0.93, 9.24, 14.99], [-2.73, 10.91, 15.54], [-0.89, 7.01, 16.08], [-2.72, 8.69, 16.65], [-0.93, 10.4, 17.23], [-2.69, 6.46, 17.78], [-0.91, 8.16, 18.33], [-2.7, 9.86, 18.9], [-0.9, 5.91, 19.47], [-2.69, 7.59, 20.0], [-0.9, 9.34, 20.58], [-2.69, 11.0, 21.18], [0.9, 5.36, 2.08], [2.69, 3.71, 2.68], [0.91, 1.97, 3.26], [2.7, 0.28, 3.81], [0.92, 4.26, 4.35], [2.71, 2.57, 4.92], [0.92, 0.86, 5.48], [2.71, 4.85, 6.06], [0.94, 3.15, 6.59], [2.74, 1.4, 7.11], [0.93, 5.5, 7.71], [2.63, 3.77, 8.34], [1.01, 1.81, 8.68], [2.82, 0.26, 9.48], [0.94, 4.89, 10.01], [2.56, 2.46, 10.43], [0.94, 0.86, 11.72], [2.57, 4.5, 11.64], [2.64, 2.4, 12.79], [0.8, 4.08, 13.22], [2.6, 0.27, 13.82], [0.75, 1.86, 14.3], [2.62, 3.58, 14.94], [0.89, 5.31, 15.49], [2.63, 1.35, 16.08], [0.86, 3.05, 16.62], [2.64, 4.74, 17.21], [0.87, 0.81, 17.79], [2.66, 2.5, 18.33], [0.88, 4.2, 18.9], [2.67, 0.26, 19.48], [0.88, 1.94, 20.0], [2.67, 3.68, 20.58], [0.89, 5.35, 21.18], [0.9, 11.01, 2.09], [2.69, 9.35, 2.7], [0.9, 7.62, 3.27], [2.7, 5.94, 3.8], [0.91, 9.89, 4.38], [2.71, 8.2, 4.95], [0.92, 6.53, 5.49], [2.72, 10.44, 6.05], [0.92, 8.73, 6.67], [2.75, 7.11, 7.23], [0.94, 10.98, 7.65], [2.73, 9.34, 8.36], [0.93, 7.65, 9.06], [2.89, 6.04, 9.46], [0.88, 10.16, 9.88], [0.93, 8.56, 11.53], [1.02, 6.34, 12.1], [2.68, 10.35, 11.62], [2.88, 8.12, 12.87], [0.87, 9.96, 13.39], [2.72, 5.83, 13.81], [0.92, 7.59, 14.35], [2.68, 9.32, 15.01], [0.85, 10.98, 15.58], [2.62, 7.0, 16.11], [0.88, 8.72, 16.65], [2.66, 10.43, 17.24], [0.87, 6.45, 17.77], [2.66, 8.17, 18.34], [0.87, 9.87, 18.91], [2.67, 5.9, 19.46], [0.88, 7.59, 20.0], [2.68, 9.34, 20.58], [0.88, 11.0, 21.18], [4.47, 11.01, 2.09], [6.27, 9.36, 2.68], [4.49, 7.61, 3.28], [6.28, 5.94, 3.81], [4.49, 9.9, 4.36], [6.29, 8.22, 4.93], [4.5, 6.51, 5.51], [6.3, 10.5, 6.05], [4.53, 8.78, 6.62], [6.31, 7.07, 7.17], [4.5, 11.01, 7.73], [6.39, 9.41, 8.3], [4.65, 7.73, 8.86], [3.01, 8.15, 10.51], [4.61, 9.89, 10.08], [7.14, 8.51, 10.43], [4.18, 6.21, 11.66], [6.24, 10.6, 11.64], [-0.91, 0.53, 9.73], [4.42, 10.07, 13.28], [6.14, 5.83, 13.85], [4.44, 7.54, 14.57], [6.2, 9.27, 14.94], [4.45, 10.99, 15.56], [6.24, 7.0, 16.11], [4.45, 8.74, 16.7], [6.26, 10.42, 17.21], [4.44, 6.45, 17.76], [6.24, 8.16, 18.34], [4.46, 9.88, 18.92], [6.23, 5.91, 19.46], [4.46, 7.59, 20.0], [6.25, 9.34, 20.58], [4.46, 11.0, 21.19], [5.82, 8.03, 12.41]]}, "notes_on_the_results": {"doubts": ["For Hf in place of Cu, with one Cu vacancy, at the boundary: in this narrow cell it can travel through its periodic image, by a closed row of displaced atoms or by leaving a part of itself behind, which is no lone defect's route. Such forms, and the hops whose proposed paths do so, were set aside. ", "For Hf in place of Cu, with one Cu vacancy, at the boundary: its highest hop along [001] moves 5 atoms at once, by 8.9 Å in all, in a cell only 9.1 Å wide, so its barrier may depend on that width.", "For Hf as an interstitial, or on a site beside an interstitial Cu atom, at the boundary: in this narrow cell it can travel through its periodic image, by a closed row of displaced atoms or by leaving a part of itself behind, which is no lone defect's route. Such forms, and the hops whose proposed paths do so, were set aside. ", "For Hf as an interstitial, or on a site beside an interstitial Cu atom, at the boundary: its highest hop along [1-30] moves 6 atoms at once, by 9.0 Å in all, in a cell only 9.1 Å wide, so its barrier may depend on that width."]}, "run_times": ["search for forms and paths on the learned potential PET-MAD, 47 runs (107 to 161 atoms): 2 to 3,317 s each on 8 vCPUs (AMD EPYC, AMD EPYC 9755, Intel Xeon).", "search for forms and paths on the learned potential PET-MAD, 6 runs (159 to 161 atoms): 65 to 3,790 s each on 16 vCPUs (AMD EPYC, AMD EPYC 9755, Intel Xeon).", "force constants on the learned potential PET-MAD, from which DFT's optimiser starts, 42 runs (159 to 161 atoms): 46 to 470 s each on 8 vCPUs (AMD EPYC, AMD EPYC 9755, Intel Xeon).", "r²SCAN relaxations of forms, paths and saddles in the DFT code, 53 runs (159 to 161 atoms): 10 to 227 s each on one H100.", "r²SCAN single point, with a search for lower electronic states, in the DFT code, 28 runs (107 to 161 atoms): 33 to 70 s each on one H100.", "PBEsol stresses of the perfect crystal, for its lattice, in the DFT code (1 atoms): 4 s on 16 vCPUs (AMD EPYC).", "PBEsol single point, with a search for lower electronic states, in the DFT code, 11 runs (159 to 161 atoms): 26 to 36 s each on one H100.", "RPBE stresses of the perfect crystal, for its lattice, in the DFT code (1 atoms): 5 s on 16 vCPUs (AMD EPYC).", "RPBE single point, with a search for lower electronic states, in the DFT code, 11 runs (159 to 161 atoms): 28 to 46 s each on one H100.", "r²SCAN single point, with a search for lower electronic states, in the DFT code, 2 runs (108 to 160 atoms): 371 to 796 s each on 16 vCPUs (AMD EPYC).", "PBEsol single point, with a search for lower electronic states, in the DFT code (160 atoms): 453 s on 16 vCPUs (AMD EPYC).", "RPBE single point, with a search for lower electronic states, in the DFT code (160 atoms): 482 s on 16 vCPUs (AMD EPYC).", "r²SCAN relaxations of forms, paths and saddles in the DFT code, 5 runs (107 to 108 atoms): 156 to 443 s each on 8 vCPUs (AMD EPYC 9755).", "PBEsol single point, with a search for lower electronic states, in the DFT code, 4 runs (107 to 108 atoms): 311 to 635 s each on 8 vCPUs (AMD EPYC, AMD EPYC 9755).", "RPBE single point, with a search for lower electronic states, in the DFT code, 4 runs (107 to 108 atoms): 339 to 727 s each on 8 vCPUs (AMD EPYC, AMD EPYC 9755)."]}